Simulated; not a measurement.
{"fragment": "cyclo[C(CHCH2)CHCHCHCH]", "formula": "C7H7", "face": "Rh(211)", "about": "Part of a network of reactions for the thermal atomic layer deposition of Rh on itself. The slab was cut from the crystal at rev-vdW-DF2's lattice (a = 3.811 Å), and is 8.4 Å thick, with its lowest 50% of atoms held. It has (111) terraces three atoms wide, between (100) steps. In rev-vdW-DF2's tests of this slab with Cl, CO and an adatom, a finer k-mesh than the energies' moved an energy of adsorption by up to 0.02 eV (1.3%), a wider cell (where the site was the same) by 0.006 eV (0.4%), and more held layers by 0.03 eV (1.7%), where the percentages are of those energies' mean size. The clean slab has no moment in rev-vdW-DF2, but r²SCAN+rVV10 has a magnetic state that is 2 meV an atom lower, which isn't used.", "method": "Plane-wave PAW DFT. rev-vdW-DF2 made the structures and vibrations, from starts that learned potentials proposed, and r²SCAN+rVV10, optB88-vdW and RPBE are single points on those structures. optB88-vdW is close kin to rev-vdW-DF2, so their agreement shows little, and RPBE has no dispersion, so it binds large fragments too weakly. A star marks what is adsorbed. Each fragment is alone in its cell on a clean face, where a film that grows is crowded and rough. Energies are electronic, with no zero-point energy unless they say so. The slab is Rh72, with its lowest 36 atoms held, in a cell of 1.07 nm² by 25 Å, with a dipole correction. Its k-mesh is 2×2 shifted for structures and 3×3 for energies, which are extrapolated from a Gaussian smearing of 0.2 eV. Each energy had a search for lower electronic states. rev-vdW-DF2's also tested for a magnet, and the other methods have spin only where it found one. Free molecules and solids were relaxed in rev-vdW-DF2 too, in cells and meshes of their own, and each method has one cutoff for them and the slab. Atoms count as bonded within 1.22 times the sum of their covalent radii plus 0.1 Å, and hollows of different stacking aren't told apart. Wavenumbers are with the slab held still, so by the reduced mass the stretch of a bond to one of its atoms is too low, by up to about half where that atom is much the lighter.", "search": "The learned potential PET-MAD relaxed 112 starts, which were made by docking it at random sites. It then tried 96 changes to the lowest. Another learned potential relaxed 144 more starts. DFT relaxed 5 of the proposed structures.", "known_errors": ["Against 9 binding energies of H, O and small molecules on Ru, Rh and Ir, derived from measurements, the mean absolute error was 0.33 eV (29% of the mean size) in rev-vdW-DF2, 0.49 (43%) in r²SCAN+rVV10, 0.33 (29%) in optB88-vdW and 0.29 (25%) in RPBE. In rev-vdW-DF2, all of them were too strong. RPBE's error is mostly that of NH₃ and two alkanes, which it binds too weakly or not at all. In rev-vdW-DF2, 7 differences between them of over 0.2 eV (0.61 on average) were 25% off, and 100% had the right sign. So rev-vdW-DF2 missed our pass mark (0.2 eV and 25%, with differences under 50% off and 85% right in sign). Trends between faces are barely tested. No measured case had a halogen, a precursor or a large ligand, or was on Mo or a compound.", "A random 75 early fragments were searched again, about three times as hard and from another seed. In rev-vdW-DF2 that found a state over 0.1 eV lower (3% of a mean formation energy) in 6 of them, by at most 0.8 eV. The larger ones among them had had about 50 to 65 starts on PET-MAD, where later ones have 112."], "first_starts_that_became_something_else_on_PET-MAD": {"cyclo[C(CHCH2)CCHCHCH]* + H*": 6, "[CH][CH]1[CH2][CH]2[CH][C][CH]12*": 1, "cyclo[C(CHC)CHCHCHCH]* + 2 H*": 1, "cyclo[C(CHCH2)CHCCHCH]* + H*": 1}, "formation_energy_eV": {"reaction": "7 CH4(g) → cyclo[C(CHCH2)CHCHCHCH]* + 10.5 H2(g)", "rev-vdW-DF2": 4.82, "r²SCAN+rVV10": 5.43, "optB88-vdW": 4.9, "RPBE": 7.35, "range": "2.53 eV, 45% of their mean size (0.61 eV without RPBE)", "signs": "agree"}, "in_rev-vdW-DF2": {"bonded": "C to 1 Rh (×7)", "bonds_to_the_slab_Å": {"C1–Rh(s)": [2.13], "C4–Rh(s)": [2.25], "C6–Rh(s)": [2.11], "C7–Rh(s)": [2.27], "C9–Rh(s)": [2.2], "C11–Rh(s)": [2.17], "C13–Rh(s)": [2.24]}, "own_bonds_Å": {"C1–C4": 1.45, "C4–C6": 1.44, "C6–C7": 1.48, "C7–C9": 1.43, "C9–C11": 1.48, "C6–C13": 1.47, "C11–C13": 1.43}, "bader_charge_e": -0.24, "bader_charges_e": {"C1": -0.1, "C4": -0.07, "C6": -0.08, "C7": -0.09, "C9": -0.08, "C11": -0.09, "C13": -0.1}, "work_function_eV": {"clean": 5.15, "with_it": 4.36}, "d_band_centre_of_the_bonded_atoms_when_clean_eV": -1.66, "largest_move_of_a_slab_atom_Å": 0.21, "wavenumbers_cm-1": "69 85 122 212 301 322 331 384 433 457 573 591 628 674 748 756 767 801 854 859 871 907 943 991 1011 1031 1103 1177 1224 1266 1290 1339 1364 1405 1450 2970 3036 3053 3080 3086 3096 3106", "poses_and_their_eV_above_it_on_the_structures_mesh": [["C to 1 Rh (×7)", 0.0], ["C to 1 Rh (×7)", 0.08], ["C to 1 Rh (×7)", 0.2], ["C to 1 Rh (×7)", 0.36], ["C to 1 Rh (×6)", 0.42]], "structure_Å": "C1 0.00 0.00 2.10; H2 -0.78 -0.76 2.25; H3 -0.19 0.92 2.66; C4 1.37 -0.46 2.11; H5 2.13 0.25 2.45; C6 1.82 -1.81 1.94; C7 1.03 -3.01 1.60; H8 -0.05 -3.08 1.74; C9 1.91 -4.14 1.59; H10 1.59 -5.17 1.73; C11 3.27 -3.67 1.93; H12 4.02 -4.33 2.37; C13 3.21 -2.25 2.10; H14 3.97 -1.64 2.61; Rh(s) -0.18 0.63 0.08; Rh(s) 1.96 -0.98 0.00; Rh(s) 1.56 -3.62 -0.52; Rh(s) 4.03 -2.80 0.08"}, "run_times": ["a search for a fragment's poses with the learned potential PET-MAD (86 atoms): 846 s on 16 vCPUs (Intel Xeon).", "relaxations with a learned potential, and not DFT (86 atoms): 14 s on one shared H100.", "rev-vdW-DF2 relaxation of a slab, 6 runs (72 to 86 atoms): 34 to 227 s each on 16 vCPUs (AMD EPYC, Intel Xeon).", "rev-vdW-DF2 single point on a slab, with a search for lower electronic states, 3 runs (72 to 86 atoms): 25 to 363 s each on 16 vCPUs (AMD EPYC, Intel Xeon).", "r²SCAN+rVV10 single point on a slab, with a search for lower electronic states, 2 runs (72 to 86 atoms): 122 to 239 s each on 16 vCPUs (AMD EPYC, Intel Xeon).", "optB88-vdW single point on a slab, with a search for lower electronic states, 2 runs (72 to 86 atoms): 38 to 139 s each on 16 vCPUs (AMD EPYC, Intel Xeon).", "RPBE single point on a slab, with a search for lower electronic states, 2 runs (72 to 86 atoms): 29 to 40 s each on 16 vCPUs (AMD EPYC).", "rev-vdW-DF2 force constants of an adsorbate by finite differences in the DFT code, 3 runs (86 atoms): 499 to 969 s each on 16 vCPUs (AMD EPYC, Intel Xeon)."]}